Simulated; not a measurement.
{"formula": "CoSc2O4", "space_group": "Fd-3m", "property": "refractive index and optical absorption", "method": {"name": "r²SCAN+U by independent particles, moved to HSE06's gap, without excitons, local fields, phonons or spin–orbit coupling", "program": "dft", "known_error": "We have no test on magnets, and in our tests on 54 other crystals with direct gaps over 1.2 eV, it missed the refractive index measured below the gap by 3% on average."}, "notes": ["In a magnet one shift for all transitions is crude, and those within an ion's own shell, which colour many such crystals, are missing. Its magnetic order, with its orbitals, has less symmetry than the given structure, and so adds to any difference between polarisations. Domains, or warmth, would average that part out.", "The onsets share the error of HSE06's gap. In our tests on 44 magnetic insulators of 3d metals, HSE06 missed the measured gap, mostly an edge of absorption, by 0.7 eV on average, and was usually too wide.", "The remaining notes are on the crystal's structure and ground state.", "In our tests on oxides, the gap in r²SCAN with a U missed measured ones by 0.5 eV on average, and was about as often too wide as too narrow.", "r²SCAN+U can choose the wrong magnetic order, or give one to a crystal that really has none."], "caution": "Some of these results are doubtful; see the notes after them.", "structure": {"origin_choice": 2, "cell": {"a": 8.747}, "sites": [["Co", "8a", 0.125, 0.125, 0.125], ["Sc", "16d", 0.5, 0.5, 0.5], ["O", "32e", 0.2592, 0.2592, 0.2592]], "relaxed_in": "r²SCAN+U (U = 2.3 eV on Co)", "starting_structure": "a calculated one from the Open Quantum Materials Database"}, "values": {"refractive_index_at_long_wavelengths": 1.97, "electronic_permittivity": 3.9, "refractive_index_at_589_nm": 2.01, "abbe_number": 35, "onset_of_direct_absorption_at_1_per_μm_eV": 4.95, "onset_above_band_gap_eV": 0.17, "onset_of_direct_absorption_at_10_per_μm_eV": 5.32, "direct_absorption_at_589_nm_per_μm": 0, "efficiency_of_an_ideal_solar_cell_0.5_μm_thick_by_direct_absorption_percent": 0.0}, "ground_state": {"method": "r²SCAN+U", "program": "dft", "energy_above_hull_meV_per_atom": 35, "magnetic_order": "antiferromagnetic"}, "notes_on_the_results": {"notes": ["Every transition is moved up by 1.08 eV, which makes the least direct gap 4.79 eV, as in HSE06. That is also its band gap, to within 0.02 eV.", "The transition across r²SCAN+U's least direct gap is forbidden or nearly so: its Kane energy 2|p|²/m is under 0.01 eV. The first transition at that point whose mean Kane energy is 1 eV or more lies 1.79 eV higher.", "Some polarisation reaches 1 per μm at 4.90 eV, and at 4.98 eV all of them do, a spread of 0.08 eV.", "Up to 12 eV, the mean ε₂, smoothed by 0.1 eV, has peaks of 4.6 at 6.9 eV and 6.7 at 10.4 eV.", "The order of its spins splits polarisations that the given structure makes alike, so the spread of the onsets is unsure, and the birefringence may owe something to that order."]}, "run_times": {"this_property": ["HSE06 single point with band energies (28 atoms, 3×3×3 k-mesh, bands at 11 k-points, spin-polarised): 63 s on 16 vCPUs (AMD EPYC).", "r²SCAN+U single point with independent-particle optics (28 atoms, 108 k-points, 262 bands, k·p interpolation between the k-points, spin-polarised): 1.9 min on 16 vCPUs (AMD EPYC).", "r²SCAN+U single point with independent-particle optics (28 atoms, 108 k-points, 1 k-point for the optics, 106 empty bands, spin-polarised): 32 s on 16 vCPUs (AMD EPYC).", "Together these used 55 vCPU-minutes."]}}